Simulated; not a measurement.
{"material": "amorphous SiO₂/largely crystalline HfO₂ with an oxide layer of 75% Y and 25% Ga", "family": "dipole layers between amorphous silica and largely crystalline hafnia", "design": {"dopant": "Ga", "codopant": "Y", "share": 75}, "added_cations_1e14_per_cm2": {"Ga": 1.81, "Y": 5.44}, "method": "Learned potentials made this structure. NEP89 quenched the two films, and PET-MAD relaxed them, and then, with every mass set to 25 u, melted the middle of the stack at 5000 K, held it at 3200 K for 4.5 ps, cooled it to 1400 K in 9 ps and then to 100 K, and relaxed it. r²SCAN at 500 eV (PAW, Γ point, dipole correction) then relaxed it for up to 12 steps, towards 0.12 eV/Å. Atoms tagged 0 stayed where the potentials put them, and those tagged 2 moved as one body. The undoped stacks' and crystalline oxides' values were calculated beforehand in the DFT code, with the same PAW files. A threshold shift is the vacuum step of a blank, which is the same stack with a layer of HfO₂, less this stack's.", "check_against_measurements": "This method missed its check: for six elements, differences between mean shifts were 0.32 V off, where 0.25 was allowed and predicting no change gives 0.44. That supports a large change's direction, and not its size. The other quantities are unchecked. No measured shift was compared for Ga. Measured with Y alone, in other stacks: −0.14 V for 0.1 nm of its oxide, and −0.22 V for 0.7 nm (Zheng et al., IEEE Transactions on Electron Devices, 2022).", "limits": "There is no silicon channel, gate metal or fixed charge, and the layer was put at the interface by hand. The potentials have no explicit long-range electrostatics. PET-MAD's energies favour large dipoles more than r²SCAN's do, so it probably exaggerates differences between layers. The slab's free faces can set its gap. The melt's height is fixed by an assumed volume for each oxide, which the added thickness mostly repeats.", "note": "This is one small glass. Its step scatters from glass to glass by 0.6 to 1.2 V, depending on the layer, so only the mean of many is a prediction. A state's shares are as the DFT code divides it among the atoms, and another division would give other shares.", "zero_of_the_shifts": "The blank only adds HfO₂ to HfO₂, which should shift nothing, yet its vacuum step lies 0.26 ± 0.05 V from that of the stack with no layer, for an unknown cause. So the zero of these shifts is unsure by about that much, and those from the blank were mostly more negative than the measured ones. This layer's mean shift is negative from the blank and positive from the stack with no layer, so the calculation doesn't show which way it moves a threshold.", "threshold_shift_of_all_cells_V": {"mean": -0.229, "standard_error": 0.067, "cells": 128, "mean_from_the_stack_with_no_layer": 0.036}, "r2SCAN": {"vacuum_step_hafnia_less_silica_eV": -0.255, "slab_gap_eV": 3.931, "highest_filled_state_shares": {"Si": 0.0, "O": 0.95, "Hf": 0.04, "Ga": 0.0, "Y": 0.01}, "lowest_empty_state_shares": {"Si": 0.03, "O": 0.58, "Hf": 0.23, "Ga": 0.08, "Y": 0.09}, "threshold_shift_V": -1.767, "largest_force_left_eV_per_angstrom": 0.069, "dopants": {"Ga": {"effective_coordination_number": 4.32, "oxygen_bond_angstrom": 1.872, "share_of_its_oxygens_on_Si": 0.22, "share_of_its_oxygens_on_Hf": 0.78}, "Y": {"effective_coordination_number": 5.1, "oxygen_bond_angstrom": 2.271, "share_of_its_oxygens_on_Si": 0.3, "share_of_its_oxygens_on_Hf": 0.7}}, "Si_O_Si_bridges": 45, "oxygens_on_one_Si": 6, "O_O_bonds": 0}, "structure_from_the_learned_potentials": {"cell_angstrom": [10.5, 10.5, 29.0], "elements": "Si O O Si O O Si O O O O O O O O O O O Si Si O Si O O O O Si Si O O Si O O Si Si O Si O Si Si O O O O Si Si O O O O O O O Si Si O O O Si Si Si O O Si O O O Si O O O Si O Hf Hf O Hf O O O Hf O O Hf O O O O O O Hf Hf Hf O O O O Hf O Hf Hf O O Hf Hf O O Hf O Hf Hf O Hf O Hf O Hf O O O O O Hf O O Hf O O O Hf O O O O O O O O O O O Hf O Hf O Ga O O O Y Y O Y Y O O O O Y Ga Y O O O", "tags": "11011001011100100110111101100100010001010000011110010010001101101000101011122212211221222112121122221112122112222112111122112212112121122122111211111111111111111111", "positions_angstrom": [[4.37, 10.25, 11.602], [3.286, 6.498, 10.068], [6.627, 9.704, 5.544], [9.968, 1.284, 11.104], [9.363, 6.529, 11.617], [6.718, 4.893, 7.738], [4.509, 2.993, 8.451], [5.869, 2.974, 9.357], [7.6, 8.615, 7.836], [0.463, 1.007, 12.386], [6.973, 7.614, 13.95], [6.789, 9.822, 10.21], [5.556, 5.339, 5.4], [1.045, 4.351, 6.061], [3.976, 9.898, 10.079], [8.348, 3.036, 8.401], [1.243, 9.675, 5.675], [7.84, 4.75, 10.136], [2.496, 5.659, 11.27], [0.204, 8.68, 6.451], [4.931, 8.94, 12.393], [7.071, 0.196, 11.571], [3.166, 0.452, 12.482], [9.034, 8.758, 9.976], [4.457, 6.346, 7.52], [8.393, 1.087, 11.413], [6.088, 8.916, 13.609], [7.862, 9.688, 6.621], [9.864, 2.401, 6.364], [1.37, 4.796, 10.44], [4.021, 10.445, 8.56], [7.293, 3.114, 5.953], [2.915, 6.08, 5.427], [1.074, 3.284, 10.032], [3.371, 5.82, 8.583], [4.822, 3.277, 6.871], [7.117, 3.914, 8.981], [0.021, 0.351, 9.883], [1.555, 5.878, 6.317], [7.846, 6.045, 11.09], [3.652, 4.265, 9.0], [3.831, 10.454, 5.44], [1.917, 5.953, 7.898], [3.85, 1.557, 8.65], [6.113, 4.17, 6.399], [1.982, 1.654, 12.407], [7.089, 7.197, 10.189], [1.53, 6.574, 12.242], [5.574, 0.894, 11.74], [1.891, 1.73, 6.293], [5.171, 9.845, 7.579], [2.142, 2.358, 10.927], [8.015, 0.734, 7.109], [0.844, 2.901, 6.798], [0.212, 7.483, 11.971], [9.223, 9.119, 5.943], [2.683, 10.059, 7.725], [0.941, 3.118, 8.411], [0.0, 9.255, 9.606], [7.542, 8.576, 9.469], [2.395, 0.167, 6.238], [3.396, 4.851, 12.297], [10.284, 8.146, 13.39], [8.362, 2.306, 6.93], [0.793, 8.452, 10.773], [4.749, 7.971, 5.521], [0.517, 7.113, 6.06], [4.431, 6.442, 5.906], [7.228, 9.937, 12.999], [0.293, 8.938, 8.058], [10.144, 2.819, 10.655], [5.069, 9.499, 5.98], [2.45, 2.61, 18.695], [6.044, 2.51, 19.406], [6.287, 3.555, 16.152], [3.596, 9.144, 21.78], [4.713, 7.395, 22.069], [6.078, 0.392, 23.541], [2.416, 0.168, 19.936], [3.594, 5.649, 21.78], [4.711, 0.394, 22.066], [7.765, 9.522, 18.07], [7.27, 4.929, 15.04], [7.377, 9.138, 23.17], [3.596, 2.146, 21.778], [0.605, 6.006, 15.168], [8.846, 5.641, 21.781], [6.122, 2.138, 21.583], [8.521, 0.388, 23.592], [9.038, 7.867, 16.059], [8.891, 7.494, 18.094], [2.128, 9.142, 23.174], [3.518, 4.235, 17.981], [3.272, 3.896, 23.593], [1.294, 0.36, 17.867], [4.746, 3.964, 19.925], [8.521, 3.887, 23.59], [4.71, 3.897, 22.066], [8.526, 7.39, 23.598], [7.373, 2.137, 23.167], [3.505, 0.661, 18.223], [6.602, 1.624, 15.487], [10.319, 7.436, 19.938], [2.125, 2.144, 23.169], [1.495, 6.367, 16.891], [0.829, 3.895, 23.542], [8.847, 9.138, 21.78], [0.925, 9.387, 19.421], [3.495, 5.993, 16.707], [9.965, 7.39, 22.072], [9.961, 3.889, 22.067], [0.876, 9.133, 21.589], [7.376, 5.639, 23.17], [10.092, 2.433, 17.786], [5.998, 8.911, 19.116], [3.277, 7.397, 23.6], [0.792, 1.916, 19.431], [4.938, 7.334, 19.968], [4.79, 2.292, 17.787], [5.295, 0.506, 19.677], [6.124, 9.136, 21.585], [6.084, 7.39, 23.543], [4.412, 7.832, 16.252], [7.445, 4.042, 19.829], [6.079, 3.893, 23.541], [2.125, 5.645, 23.172], [10.099, 0.268, 19.921], [0.872, 2.138, 21.585], [10.356, 3.875, 19.948], [8.918, 4.04, 18.456], [6.123, 5.64, 21.584], [7.074, 5.534, 12.391], [0.874, 5.638, 21.587], [7.49, 2.618, 17.751], [2.389, 8.118, 15.986], [3.271, 0.396, 23.591], [8.845, 2.137, 21.777], [4.349, 9.382, 17.795], [0.834, 7.389, 23.548], [0.83, 0.394, 23.542], [0.478, 8.212, 17.712], [6.27, 5.861, 19.294], [5.856, 7.41, 17.597], [9.961, 0.389, 22.067], [3.135, 0.924, 16.163], [0.705, 5.704, 19.723], [5.258, 9.414, 14.922], [10.298, 5.644, 17.999], [10.069, 0.487, 15.592], [8.242, 0.719, 16.741], [9.007, 6.487, 14.458], [4.568, 6.513, 14.504], [4.541, 1.25, 14.657], [2.995, 4.832, 14.434], [4.662, 3.475, 15.024], [2.296, 5.623, 18.87], [7.901, 5.682, 17.849], [7.517, 7.462, 19.628], [1.201, 1.949, 16.155], [6.129, 5.916, 13.88], [0.402, 8.998, 15.465], [2.221, 2.435, 13.809], [5.523, 4.695, 17.676], [2.068, 4.02, 16.454]]}, "structure_after_r2SCAN": {"cell_angstrom": [10.5, 10.5, 29.0], "elements": "Si O O Si O O Si O O O O O O O O O O O Si Si O Si O O O O Si Si O O Si O O Si Si O Si O Si Si O O O O Si Si O O O O O O O Si Si O O O Si Si Si O O Si O O O Si O O O Si O Hf Hf O Hf O O O Hf O O Hf O O O O O O Hf Hf Hf O O O O Hf O Hf Hf O O Hf Hf O O Hf O Hf Hf O Hf O Hf O Hf O O O O O Hf O O Hf O O O Hf O O O O O O O O O O O Hf O Hf O Ga O O O Y Y O Y Y O O O O Y Ga Y O O O", "tags": "11011001011100100110111101100100010001010000011110010010001101101000101011122212211221222112121122221112122112222112111122112212112121122122111211111111111111111111", "positions_angstrom": [[4.246, 10.272, 11.539], [3.279, 6.549, 10.027], [6.627, 9.704, 5.544], [9.826, 1.345, 10.982], [9.414, 6.546, 11.454], [6.718, 4.893, 7.738], [4.509, 2.993, 8.451], [5.873, 2.968, 9.344], [7.6, 8.615, 7.836], [0.32, 0.971, 12.234], [6.791, 7.723, 13.884], [6.701, 9.85, 10.136], [5.556, 5.339, 5.4], [1.045, 4.351, 6.061], [3.876, 9.855, 10.037], [8.348, 3.036, 8.401], [1.243, 9.675, 5.675], [7.804, 4.749, 10.148], [2.47, 5.703, 11.195], [0.204, 8.68, 6.451], [4.825, 8.968, 12.291], [6.938, 0.267, 11.479], [3.018, 0.465, 12.386], [8.994, 8.839, 9.992], [4.457, 6.346, 7.52], [8.245, 1.18, 11.276], [5.94, 9.024, 13.529], [7.862, 9.688, 6.621], [9.864, 2.401, 6.364], [1.316, 4.854, 10.385], [4.021, 10.445, 8.56], [7.293, 3.114, 5.953], [2.915, 6.08, 5.427], [1.007, 3.337, 10.009], [3.371, 5.82, 8.583], [4.822, 3.277, 6.871], [7.117, 3.914, 8.981], [-0.106, 0.439, 9.741], [1.555, 5.878, 6.317], [7.874, 6.093, 11.024], [3.652, 4.265, 9.0], [3.831, 10.454, 5.44], [1.917, 5.953, 7.898], [3.85, 1.557, 8.65], [6.113, 4.17, 6.399], [1.821, 1.644, 12.275], [7.084, 7.214, 10.127], [1.534, 6.639, 12.18], [5.427, 0.937, 11.617], [1.891, 1.73, 6.293], [5.171, 9.845, 7.579], [2.055, 2.361, 10.826], [8.015, 0.734, 7.109], [0.844, 2.901, 6.798], [0.206, 7.543, 11.883], [9.223, 9.119, 5.943], [2.683, 10.059, 7.725], [0.941, 3.118, 8.411], [-0.046, 9.327, 9.575], [7.515, 8.616, 9.459], [2.395, 0.167, 6.238], [3.376, 4.851, 12.158], [10.178, 8.227, 13.234], [8.362, 2.306, 6.93], [0.797, 8.544, 10.713], [4.749, 7.971, 5.521], [0.517, 7.113, 6.06], [4.431, 6.442, 5.906], [7.099, 10.025, 12.909], [0.293, 8.938, 8.058], [10.064, 2.899, 10.626], [5.069, 9.499, 5.98], [2.088, 2.721, 18.374], [5.657, 2.677, 19.072], [5.959, 3.651, 15.892], [3.149, 9.311, 21.416], [4.266, 7.563, 21.705], [5.631, 0.56, 23.178], [2.01, 0.332, 19.604], [3.147, 5.816, 21.417], [4.264, 0.562, 21.703], [7.422, 9.626, 17.721], [7.051, 5.0, 14.885], [6.93, 9.305, 22.806], [3.149, 2.314, 21.415], [0.375, 5.95, 14.862], [8.399, 5.809, 21.417], [5.675, 2.306, 21.219], [8.074, 0.556, 23.228], [8.848, 7.972, 15.774], [8.516, 7.669, 17.8], [1.681, 9.31, 22.81], [3.161, 4.356, 17.671], [2.825, 4.064, 23.229], [0.877, 0.491, 17.519], [4.321, 4.093, 19.579], [8.073, 4.054, 23.227], [4.263, 4.064, 21.703], [8.078, 7.558, 23.234], [6.926, 2.305, 22.804], [3.131, 0.8, 17.901], [6.31, 1.75, 15.193], [9.874, 7.589, 19.58], [1.678, 2.312, 22.805], [1.144, 6.533, 16.588], [0.382, 4.062, 23.179], [8.4, 9.305, 21.416], [0.54, 9.561, 19.095], [3.145, 6.133, 16.415], [9.518, 7.557, 21.708], [9.514, 4.057, 21.704], [0.429, 9.301, 21.226], [6.929, 5.806, 22.806], [9.729, 2.626, 17.41], [5.62, 9.068, 18.815], [2.83, 7.564, 23.236], [0.39, 2.083, 19.073], [4.514, 7.502, 19.607], [4.434, 2.418, 17.414], [4.893, 0.666, 19.332], [5.677, 9.304, 21.222], [5.637, 7.558, 23.179], [4.076, 7.975, 15.98], [7.055, 4.202, 19.504], [5.632, 4.06, 23.177], [1.678, 5.812, 22.809], [9.685, 0.451, 19.553], [0.425, 2.306, 21.221], [9.945, 4.031, 19.595], [8.523, 4.206, 18.124], [5.676, 5.807, 21.221], [7.162, 5.713, 12.396], [0.426, 5.806, 21.223], [7.131, 2.733, 17.48], [2.057, 8.225, 15.62], [2.824, 0.563, 23.228], [8.398, 2.305, 21.413], [3.963, 9.504, 17.493], [0.387, 7.557, 23.184], [0.383, 0.562, 23.178], [0.209, 8.354, 17.42], [5.89, 6.036, 18.975], [5.515, 7.542, 17.297], [9.514, 0.556, 21.704], [2.748, 0.977, 15.865], [0.3, 5.862, 19.367], [5.049, 9.563, 14.772], [9.935, 5.793, 17.642], [9.702, 0.691, 15.246], [7.924, 0.869, 16.442], [8.836, 6.537, 14.227], [4.359, 6.644, 14.264], [4.231, 1.396, 14.458], [2.72, 5.021, 14.239], [4.375, 3.608, 14.745], [1.896, 5.74, 18.528], [7.539, 5.876, 17.572], [7.117, 7.639, 19.338], [0.856, 2.104, 15.82], [5.958, 6.034, 13.755], [0.123, 9.243, 15.261], [1.991, 2.482, 13.628], [5.179, 4.808, 17.383], [1.826, 4.074, 16.129]]}, "run_times": ["melt and quench of 2 cells with the learned potential PET-MAD, 64 runs (164 atoms): 2,831 to 5,038 s each on 4 vCPUs (AMD EPYC, Intel Xeon).", "r²SCAN relaxation, 128 runs (164 atoms): 103 to 878 s each on 16 vCPUs (AMD EPYC, Intel Xeon).", "HSE06 single point, 4 runs (164 atoms): 434 to 702 s each on 16 vCPUs (AMD EPYC, Intel Xeon)."]}